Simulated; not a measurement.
{"material": "amorphous Si₉₀Zr₁₀ oxynitride with 67% N", "family": "silicate glasses and oxynitrides", "design": {"base": "Si", "second": "Zr", "second_percent": 10, "third": null, "third_percent": 0, "fourth": null, "fourth_percent": 0, "nitrogen": 67}, "nominal_atomic_percent": {"N": 40.18, "O": 19.79, "Si": 36.03, "Zr": 4.0}, "method": "One cell of this glass, which learned potentials quenched from the melt and DFT then relaxed. One cell's values scatter about the glass's. Springs kept the hot anions from pairing. So fast a quench leaves more disorder than a real glass has, and the composition may really crystallise or unmix. VASP then calculated the cells in r²SCAN+rVV10 at one k-point, without spin. A cell counts as relaxed if no force is over 0.15 eV/Å. A learned potential proposes how the ions follow a strain or a field, and directions in which it slides are pinned. That can leave one cell's modulus a fifth too high. The moduli are Voigt's averages, an upper bound. Neighbours are counted within 1.32 times the cation's usual distance to its three nearest anions, and their means are over the cations. The mean bond length averages each kind of bond's median. The formation energy is from the elements' crystals and molecules, whose runs had their own cutoff and k-meshes, with no correction. The electrons' responses are plain r²SCAN's. The spectrum is of independent electrons on a finer mesh, with the empty bands raised by HSE06's shift. Tauc's line is fitted where α is 30,000 to 200,000 per cm, and no gap is given where it ends well below the cells' lowest transitions. The index is at 633 nm, from ε∞ in a finite field, with that spectrum's dispersion.", "check_against_measurements": {"summary": "Against measurements on dense films and bulk glasses of oxides and oxynitrides, this method's mean error, and its root-mean-square error in a change, were: density 1% low and 5% (45 cases); Young's modulus 18% low and 21% (29 cases); index 1% high and 3% (34 cases); dielectric constant κ 3% low and 37% (76 cases); Tauc gap 13% low and 23% (31 cases, and 1 with no value). Over amorphous materials of all sorts, they were 1% high and 2% for 50 bond lengths, and 1% high and 13% for 53 coordination numbers. No formation energy or thermal conductivity was compared.", "properties": {"density": {"bar": "met", "least_change_taken_as_resolved": "12%"}, "Young's modulus": {"bar": "missed, with an error in a change of 21% (23% among films), against a bar of 11% and 64% for predicting no change", "least_change_taken_as_resolved": "26%"}, "refractive index": {"bar": "missed, with an error in a change of 4.1% among films, against a bar of 3.5% and 19% for predicting no change", "least_change_taken_as_resolved": "7%"}, "dielectric constant κ": {"bar": "missed, with an error in a change of 37% (45% among films), against a bar of 15% and 90% for predicting no change", "least_change_taken_as_resolved": "45%"}, "Tauc gap": {"bar": "missed, with an error in a change of 23%, against a bar of 9% and 39% for predicting no change", "least_change_taken_as_resolved": "26%"}, "mean bond length": {"bar": "missed, with an error in a change of 2.7% among films, against a bar of 2% and 22% for predicting no change", "least_change_taken_as_resolved": "4%"}, "mean coordination number": {"bar": "missed, with an error in a change of 13% (15% among films), against a bar of 10% and 69% for predicting no change", "least_change_taken_as_resolved": "17%"}}}, "atoms_in_the_cell": {"N": 40, "O": 20, "Si": 36, "Zr": 4}, "density_g_per_cm3": 3.162, "youngs_modulus_gpa": 174.705, "mean_coordination": 4.125, "mean_bond_length_angstrom": 1.762, "formation_energy_ev_per_atom": -1.687, "bulk_modulus_gpa": 133.451, "shear_modulus_gpa": 68.148, "failures": [], "structure_from_the_learned_potential": {"cubic_cell_side_angstrom": 10.586, "positions_angstrom": {"N": [[6.459, 1.5, 8.096], [2.898, 0.981, 0.857], [5.217, 4.224, 7.522], [7.223, 10.334, 5.722], [0.799, 1.603, 7.851], [9.358, 8.09, 2.111], [2.488, 2.218, 5.111], [9.019, 1.291, 6.704], [5.119, 9.394, 7.058], [0.587, 0.714, 5.103], [0.766, 7.586, 3.559], [4.94, 8.718, 10.007], [4.441, 9.624, 1.798], [6.919, 3.301, 10.539], [1.849, 3.886, 0.983], [5.241, 6.247, 1.091], [1.724, 8.662, 1.042], [5.073, 9.17, 4.33], [0.636, 1.685, 10.525], [5.052, 1.619, 6.194], [4.601, 6.666, 5.915], [5.323, 6.762, 8.57], [1.902, 4.53, 7.69], [7.244, 6.115, 6.546], [2.43, 10.299, 3.329], [7.345, 7.934, 4.069], [0.775, 7.973, 9.134], [0.69, 6.382, 0.908], [3.59, 6.256, 3.368], [8.833, 1.605, 4.269], [9.529, 9.363, 4.726], [10.523, 3.368, 5.851], [3.1, 6.367, 10.235], [8.804, 1.737, 9.447], [1.505, 5.695, 5.29], [6.862, 2.814, 2.811], [9.6, 3.945, 0.522], [9.293, 6.436, 4.588], [7.29, 3.31, 5.73], [6.654, 5.426, 3.842]], "O": [[8.857, 1.454, 1.512], [4.839, 3.62, 4.514], [6.798, 8.524, 1.283], [8.805, 8.438, 10.229], [9.769, 10.044, 8.49], [0.188, 4.877, 2.929], [6.408, 0.479, 0.077], [8.865, 7.665, 7.879], [1.1, 9.241, 6.85], [8.165, 5.171, 8.921], [2.894, 8.155, 5.26], [2.238, 10.347, 9.046], [4.554, 3.593, 1.477], [7.137, 10.566, 3.033], [7.971, 6.097, 0.72], [9.995, 5.542, 7.149], [3.149, 8.143, 8.042], [1.076, 2.024, 2.645], [4.558, 1.224, 3.634], [3.065, 2.361, 9.127]], "Si": [[8.208, 7.729, 0.928], [6.781, 9.546, 4.308], [0.373, 4.729, 1.293], [6.009, 0.33, 6.808], [6.028, 2.835, 6.981], [0.479, 7.8, 1.922], [1.668, 7.31, 10.43], [4.759, 6.939, 10.229], [6.449, 3.797, 4.248], [2.71, 10.036, 1.449], [8.181, 4.681, 10.463], [1.022, 1.999, 6.169], [8.909, 0.229, 5.359], [4.463, 8.413, 5.769], [1.665, 1.235, 3.906], [3.052, 6.452, 4.973], [0.709, 4.776, 6.562], [1.767, 2.153, 1.15], [5.612, 5.841, 7.13], [1.808, 1.337, 9.243], [6.07, 3.238, 1.402], [8.585, 6.099, 7.634], [7.967, 1.44, 2.872], [4.725, 8.411, 8.377], [8.925, 2.654, 5.648], [4.177, 10.274, 3.346], [7.112, 1.664, 9.658], [0.298, 6.019, 4.091], [1.807, 9.018, 8.24], [7.618, 6.35, 4.889], [4.159, 2.189, 4.908], [9.737, 8.51, 8.926], [5.698, 9.643, 0.62], [9.765, 1.045, 8.167], [9.657, 2.19, 0.262], [9.134, 8.012, 3.823]], "Zr": [[3.343, 5.266, 1.585], [1.046, 9.274, 4.915], [3.34, 4.288, 8.81], [5.53, 7.024, 2.933]]}}, "structure_relaxed_by_dft": {"cubic_cell_side_angstrom": 10.582, "positions_angstrom": {"N": [[6.448, 1.5, 8.089], [2.786, 0.956, 0.682], [5.223, 4.217, 7.53], [7.209, 10.316, 5.73], [0.845, 1.577, 7.906], [9.345, 8.121, 2.098], [2.513, 2.244, 5.123], [9.053, 1.267, 6.717], [5.091, 9.392, 7.042], [0.661, 0.7, 5.139], [0.76, 7.59, 3.542], [4.925, 8.708, 9.996], [4.421, 9.684, 1.761], [6.912, 3.316, 10.541], [1.828, 3.888, 0.986], [5.23, 6.217, 1.087], [1.73, 8.641, 1.026], [5.067, 9.169, 4.305], [0.589, 1.706, 10.53], [5.067, 1.622, 6.175], [4.597, 6.661, 5.915], [5.322, 6.763, 8.562], [1.928, 4.53, 7.674], [7.243, 6.113, 6.551], [2.433, 10.322, 3.279], [7.344, 7.939, 4.064], [0.762, 7.938, 9.126], [0.665, 6.382, 0.901], [3.611, 6.269, 3.358], [8.849, 1.59, 4.288], [9.528, 9.38, 4.705], [10.539, 3.351, 5.882], [3.098, 6.336, 10.229], [8.781, 1.765, 9.435], [1.504, 5.698, 5.287], [6.877, 2.828, 2.821], [9.575, 3.956, 0.54], [9.292, 6.45, 4.587], [7.311, 3.313, 5.735], [6.665, 5.43, 3.84]], "O": [[8.841, 1.455, 1.514], [4.858, 3.637, 4.52], [6.765, 8.517, 1.287], [8.753, 8.363, 10.181], [9.777, 10.057, 8.571], [0.169, 4.88, 2.936], [6.403, 0.48, 0.068], [8.892, 7.697, 7.806], [1.03, 9.169, 6.84], [8.173, 5.238, 8.95], [2.89, 8.159, 5.235], [2.268, 10.282, 9.007], [4.53, 3.554, 1.485], [7.136, 10.575, 3.039], [7.946, 6.096, 0.783], [9.997, 5.532, 7.155], [3.134, 8.098, 8.005], [1.104, 2.018, 2.662], [4.549, 1.242, 3.614], [3.098, 2.352, 9.107]], "Si": [[8.188, 7.729, 0.933], [6.775, 9.547, 4.301], [0.356, 4.733, 1.3], [5.996, 0.329, 6.809], [6.038, 2.837, 6.97], [0.466, 7.801, 1.905], [1.667, 7.276, 10.413], [4.754, 6.924, 10.219], [6.472, 3.802, 4.258], [2.688, 10.038, 1.411], [8.163, 4.702, 10.482], [1.058, 1.988, 6.229], [8.88, 0.215, 5.379], [4.462, 8.405, 5.744], [1.698, 1.247, 3.93], [3.053, 6.441, 4.966], [0.72, 4.767, 6.567], [1.72, 2.17, 1.146], [5.612, 5.835, 7.131], [1.871, 1.276, 9.349], [6.064, 3.246, 1.414], [8.59, 6.117, 7.626], [7.976, 1.451, 2.887], [4.7, 8.404, 8.362], [8.949, 2.639, 5.668], [4.177, 10.281, 3.326], [7.097, 1.679, 9.646], [0.296, 6.026, 4.093], [1.785, 8.967, 8.213], [7.621, 6.356, 4.893], [4.173, 2.206, 4.902], [9.731, 8.504, 8.916], [5.683, 9.646, 0.601], [9.794, 1.056, 8.196], [9.617, 2.21, 0.261], [9.134, 8.023, 3.814]], "Zr": [[3.34, 5.246, 1.594], [1.035, 9.274, 4.914], [3.36, 4.264, 8.815], [5.551, 7.005, 2.923]]}}, "run_times": ["melt and quench on the learned potential PET-MAD-S 1.6 (with VASP's single points, to correct its pressure), 6 runs (100 to 102 atoms): 6,198 to 8,900 s each on 4 vCPUs (AMD EPYC).", "r²SCAN+rVV10 relaxation in VASP, 6 runs (100 to 102 atoms): 254 to 564 s each on 16 vCPUs (AMD EPYC).", "r²SCAN response to a field in VASP, 4 runs (100 atoms): 1,291 to 2,004 s each on 16 vCPUs (AMD EPYC).", "r²SCAN+rVV10 force constants in VASP, 4 runs (100 atoms): 477 to 931 s each on 16 vCPUs (AMD EPYC).", "r²SCAN+rVV10 elastic constants in VASP, 6 runs (100 to 102 atoms): 573 to 1,103 s each on 16 vCPUs (AMD EPYC, Intel Xeon).", "HSE06 levels in VASP, 4 runs (100 atoms): 105 to 241 s each on 16 vCPUs (AMD EPYC, Intel Xeon).", "r²SCAN optical spectrum in VASP, 4 runs (100 atoms): 412 to 751 s each on 16 vCPUs (AMD EPYC, Intel Xeon)."]}